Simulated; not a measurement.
{"formula": "Ba5Bi3F", "space_group": "I4/mcm", "property": "band gap under pressure", "method": {"name": "r²SCAN+rVV10, from cells of slightly less and more volume with the shape and atoms relaxed, at 0 K", "program": "dft", "known_error": "In our tests of r²SCAN on nine mostly stiff crystals without moments, the gap's dE/d ln V was on average 1.0 eV from the measured one and its dE/dP 7 meV per GPa, though a soft crystal's error per GPa can be many times that."}, "notes": ["The remaining notes are on the crystal's structure and ground state.", "The ground state's two gaps alone don't show whether spin–orbit coupling has inverted the bands.", "Without spin–orbit coupling, the gap in r²SCAN+rVV10 of a compound of Pb, Bi or Po can be far wider than the real one, as it is in PbTe and Bi₂Te₃.", "With spin–orbit coupling a gap in r²SCAN+rVV10 is usually too narrow, unless the bands are inverted, so it needn't be nearer the real one than the gap without."], "caution": "Some of these results are doubtful; see the notes after them.", "structure": {"cell": {"a": 9.54, "c": 15.502}, "sites": [["Ba", "4c", 0, 0, 0], ["Ba", "16l", 0.152, 0.652, 0.1434], ["Bi", "4a", 0, 0, 0.25], ["Bi", "8h", 0.3482, 0.8482, 0], ["F", "4b", 0, 0.5, 0.25]], "relaxed_in": "r²SCAN+rVV10", "starting_structure": "a calculated one from the Alexandria database"}, "values": {"gap_slope_with_pressure_meV_per_GPa": -72.6, "gap_slope_with_log_volume_eV": 2.03, "least_direct_gap_slope_with_log_volume_eV": null, "hydrostatic_bulk_modulus_GPa": 27.9}, "ground_state": {"method": "r²SCAN+rVV10", "program": "dft", "energy_above_hull_meV_per_atom": 0, "band_gap_eV": 0.79, "band_gap_with_spin_orbit_eV": 0.36, "magnetic_order": "none"}, "notes_on_the_results": {"notes": ["With 2% less and more volume (steps of 0.02 in ln V), and the shape and atoms relaxed, the pressure changes by +0.58 and −0.54 GPa, which is a bulk modulus of 27.9 GPa. Each 1% of volume changes a by 0.31% and c by 0.38%.", "The r²SCAN+rVV10 gap changes by −41 meV when squeezed and by +40 meV when stretched, so dE/d ln V is 2.03 eV and dE/dP is −72.6 meV per GPa.", "The least direct gap changes by −50 meV when squeezed and by +28 meV when stretched. Those make no single slope. The squeezed side alone gives a dE/d ln V of 2.52 eV and the stretched side 1.38, and neither counts as a result.", "Spin–orbit coupling more than halves the gap in r²SCAN+rVV10, so these values, which leave it out, may be far off."]}, "run_times": {"this_property": ["r²SCAN+rVV10 relaxation in a fixed cell, 5 runs (18 atoms, 75 k-points): from 9 s (2 steps) to 23 s (3 steps) on 16 vCPUs (AMD EPYC), summing to 80 s.", "r²SCAN+rVV10 single point with band energies, 3 runs (18 atoms, 32 k-points, bands at 26 k-points): 12 to 17 s each on 16 vCPUs (AMD EPYC), summing to 45 s.", "Together these used 33 vCPU-minutes."]}}